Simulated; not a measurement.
{"formula": "Sc2Mg3Cu2", "space_group": "Cmmm", "property": "optical response and colour of a metal", "method": {"name": "r²SCAN", "program": "dft", "known_error": "In our tests on 21 metals, its reflectance near 633 nm missed the measured one by 4 percentage points in the median, but by 19 to 28 in copper, TiN and AuAl₂, and in an earlier test by 38 in VN."}, "notes": ["The spectrum is that of independent particles, without local fields or spin–orbit coupling. The free electrons' damping isn't calculated, but taken as 0.1 eV. The transitions between bands are smeared by 0.1 eV, and their lifetimes, which would smooth peaks and dips, are left out.", "A reflectance is a flat surface's at normal incidence, and the colour is that of its mirror reflection in daylight. They and ε are means over polarisations. The film is free-standing and has that mean ε, and the sunlight is AM1.5G. The sphere is far smaller than the wavelength, and a value for a range is a mean over photon energy.", "r²SCAN puts the filled d bands of Cu too high, so any transitions from them begin too low, in a true metal by some tenths of an eV.", "The lowest plasmon is taken as the first energy at which ε₁ rises through zero with an ε₂ under 2, or under 5 if that zero is sharp. The strongest peak of energy loss can lie far higher. Over 8 eV ε₁ often grazes zero, so the plasmon can be many eV wide, and another zero could have counted. Its energy hasn't been tested against measurement."], "values": {"unscreened_plasma_energy_of_free_electrons_eV": 3.84, "least_unscreened_plasma_energy_over_polarisations_eV": 2.87, "polarisation_of_plasmon_and_onset": "along a", "lowest_plasmon_eV": 12.31, "interband_onset_eV": null, "reflectance_percent": {"450 nm": 59, "550 nm": 69, "633 nm": 75, "650 nm": 76}, "permittivity_at_633_nm": {"ε1": -16, "ε2": 13}, "interband_ε2": {"0.5 eV": 90, "0.75 eV": 74, "1 eV": 58, "1.25 eV": 43, "1.5 eV": 27, "2 eV": 12, "3 eV": 7.7, "5 eV": 4.2}, "plasmonic_quality_−ε1/ε2_at_633_nm": 1.2, "colour_CIELAB": {"L*": 87, "a*": 0, "b*": 9, "C*": 9}, "sunlight_absorbed_by_an_opaque_piece_percent": 28, "daylight_through_a_10_nm_film_percent": 32, "width_of_hyperbolic_range_eV": 0.0, "absorption_of_a_small_sphere_in_water_um2_per_um3": {"400 to 700 nm": 23, "700 to 1350 nm": 3.2}, "mean_interband_ε2_from_800_to_2500_nm": 56}, "structure": {"cell": {"a": 4.231, "b": 19.991, "c": 3.259}, "sites": [["Sc", "4i", 0, 0.1775, 0], ["Mg", "2a", 0, 0, 0], ["Mg", "4j", 0, 0.4186, 0.5], ["Cu", "4j", 0, 0.2853, 0.5]], "relaxed_in": "r²SCAN", "starting_structure": "a calculated one from the Alexandria database"}, "ground_state": {"method": "r²SCAN", "program": "dft", "energy_above_hull_meV_per_atom": 11, "magnetic_order": "none"}, "notes_on_the_results": {"notes": ["The free electrons' plasma energy is 3.84 eV (4.4 along a, 2.9 along b and 4.1 along c). The plasmon is given for light polarised along a, where the crystal conducts best. With the transitions between bands, the lowest plasmon lies at 12.31 eV, where that polarisation's ε₁ rises through zero and ε₂, with the free electrons' part, is 0.33.", "For light polarised along a, the ε₂ of the transitions between bands is already over 1 at 0.3 eV, the lowest energy that is looked at, so no onset is given. A clear window, in which it stays under 1 just above the plasmon, is looked for only where the plasmon lies under 5 eV.", "At 633 nm, depending on the polarisation, it reflects 71% along a, 74% along b and 81% along c, a contrast of 9 points by the unrounded values.", "The absorption of a small sphere of it in water has no strong, clear peak between 0.5 and 5 eV, but rises to 121 μm² per μm³ by 5 eV. The sphere's plasmon needs ε₁ near −3.5 and a small ε₂.", "From 0.49 eV to 0.81 eV, ε₁ is negative for one polarisation and positive for another, and that is the widest of several such stretches. But to count as hyperbolic it has to be larger in size than ε₂ in both, and no such range is 0.05 eV wide. Within that stretch it comes nearest at 0.65 eV, where ε is −41 + 63i along a, 26 + 76i along b and −47 + 101i along c."]}, "run_times": {"this_property": ["r²SCAN single point with independent-particle optics (7 atoms, 520 k-points, 260-point k-mesh for the optics, 98 bands, k·p interpolation between the k-points): 68 s on 4 vCPUs (AMD EPYC)."]}}